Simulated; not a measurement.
{"formula": "Mn2ZnAs2", "space_group": "P-3m1", "property": "relaxed structure and ground state", "method": {"name": "AM05", "program": "VASP 6.6.1", "in_general": "The crystal is relaxed with density functional theory in VASP, a plane-wave PAW code, using AM05, a GGA functional, with spin. DFT starts from a learned potential's guess (PET-MAD or PET-OMat) where that lies near the starting structure, and from the starting structure too where the guess goes far. A few collinear magnetic orders are tried wherever a moment survives, and the relaxation keeps the starting symmetry unless such an order lowers it. All this is at 0 K, for perfectly ordered crystals, without zero-point energy, spin–orbit coupling, a Hubbard U or long-range dispersion forces. VASP gives the energies, forces and stresses, and our own optimiser moves the atoms and the cell, with the stress corrected for the finite cutoff.", "caveats": ["This follows a structure of 1991, with all the Zn in octahedra. The real crystal may have Zn and Mn mixed."]}, "structure": {"cell": {"a": 3.835, "c": 6.542}, "sites": [["Mn", "2d", "1/3", "2/3", 0.4032], ["Zn", "1a", 0, 0, 0], ["As", "2d", "1/3", "2/3", 0.7666]], "relaxed_in": "AM05", "starting_structure": "a calculated one from the Materials Project", "before_relaxation": {"space_group": "P-3m1", "cell": {"a": 3.958, "c": 6.418}, "sites": [["Mn", "2d", "1/3", "2/3", 0.3775], ["Zn", "1a", 0, 0, 0], ["As", "2d", "1/3", "2/3", 0.7563]]}}, "values": {"volume_Å3_per_atom": 16.66, "density_g_per_cm3": 6.48, "formation_energy_eV_per_atom": 0.098, "band_gap_eV": 0.0, "magnetic_order": "antiferromagnetic", "net_spin_moment_μB_per_formula_unit": 0.0, "largest_atomic_spin_moment_μB": 2.8}, "notes_on_the_results": {"notes": ["Relaxed Mn₂ZnAs₂: space group P-3m1, 5 atoms in the primitive cell, 16.66 Å³ per atom, 6.48 g/cm³", "Neighbours: Mn has 4 As (1 at 2.38 and 3 at 2.48 Å) and 3 Mn at 2.55 Å [MnAs₄ tetrahedron, angles 101 to 117°]. Zn has 6 As at 2.69 Å [ZnAs₆ octahedron]. As has 4 Mn (1 at 2.38 and 3 at 2.48 Å) and 3 Zn at 2.69 Å. The shortest Mn–Zn distance is 3.44 Å and Zn–Zn 3.83 Å.", "Formation energy: 0.098 eV per atom, from fcc Mn (space group Fm-3m, not its usual form), hcp Zn (space group P6_3/mmc) and grey As (space group R-3m).", "Magnetism: antiferromagnetic, with no net moment. Spins are opposed in all of the Mn–Mn pairs at 2.55 Å. The spins form (001) layers 1.3 to 5.3 Å apart, two up and two down. The moments within atomic spheres, whose radii are about 0.4 of each atom's shortest bond and so grow with it, are Mn ±2.80, Zn ±0.06 μB.", "This is the lowest state found from 21 collinear starts. On one structure close to the final one, rougher runs with fewer k-points give the states these energies in meV per Mn, by the share of Mn–Mn pairs that are opposed: this order (all at 2.55 Å and none at 5.72 Å), −190; all at 2.55 Å and all at 5.72 Å, −180; 2/3 at 2.55 Å and 2/3 at 5.72 Å, −86; 1/3 at 2.55 Å and 1/3 at 5.72 Å, −18.0; parallel (2.0 μB on Mn), 0. With each relaxed and with the full k-points, this state lies 97 meV per Mn below parallel spins. The list leaves out further states, from −6.0 up.", "Band gap (AM05): none, so it is a metal. The density of states at the Fermi level, averaged over about 0.1 eV, is 0.45 per eV per atom."]}, "run_times": {"this_calculation": ["The learned potential PET-OMat, first guess at the structure, which DFT may not use (5 atoms): 8 s on 4 vCPUs (AMD EPYC).", "VASP, AM05 single point, 32 runs: from 17 s (5 atoms, 375 k-points, light settings) to 5.0 min (10 atoms, 250 k-points, spin-polarised, light settings) on 16 vCPUs, summing to 52 min.", "The learned potential PET-OMat, finite-difference Hessian to precondition DFT's relaxation, 8 runs: from 10 s (10 atoms) to 17 s (5 atoms) on 4 vCPUs (AMD EPYC), summing to 98 s.", "VASP, AM05 relaxation, 8 runs (spin-polarised): from 2.9 min (5 atoms, 288 k-points, 5 steps) to 8.3 min (10 atoms, 144 k-points, 6 steps) on 16 vCPUs (AMD EPYC), summing to 45 min.", "VASP, AM05 single point with band energies (10 atoms, 432 k-points, bands at 95 k-points, spin-polarised): 6.2 min on 16 vCPUs (Intel Xeon).", "Together these used 28 vCPU-hours."]}}